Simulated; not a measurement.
{"formula": "KVO2(SO4)", "space_group": "P2_12_12_1", "property": "Pockels effect", "method": {"name": "r²SCAN perturbation theory for χ⁽²⁾, the Raman tensors, the Born charges and the vibrations at Γ, in a clamped cell at 0 K and at low optical frequency", "program": "The DFT code, with our own scripts for combining those by Veithen, Gonze and Ghosez's formula", "known_error": "In our tests on ten bulk crystals with gaps over 1.5 eV in r²SCAN, a main entry was typically 16% from the measured one and 0.6 to 1.3 times it, but three or four times off against films of AlN and GaN, and other entries were rougher."}, "notes": ["r is in Voigt's notation, with x, y and z along a, b and c. Symmetry gives the entries that aren't listed, and all change sign in the inverted crystal.", "Each largest value is over all polarisations of the light and directions of the field. The field's sense, which isn't given, is the one that makes r positive, and its parts' signs follow that.", "A field E changes the refractive index n by −n³rE/2.", "The remaining notes are on the crystal's structure and ground state.", "In our tests on thirteen oxides of pentavalent V, the gap in r²SCAN was from 13% narrower than the measured one to 30% wider, and more often wider."], "values": {"largest_r_pm_per_V": 0.54, "largest_n3r_pm_per_V": 3.1, "largest_n3r_over_the_permittivity_along_the_field_pm_per_V": 0.44, "of_the_largest_r": {"light_polarised": "at θ = 90° from z and φ = 45° from x", "field": "along c", "electrons_part_pm_per_V": -0.31, "ions_part_pm_per_V": 0.86, "clamped_permittivity_along_the_field": 7.06, "vibrations_that_give_most": [{"frequency_cm-1": 395, "part_pm_per_V": 0.31, "kinetic_energy": "60% on O and 39% on V"}, {"frequency_cm-1": 895, "part_pm_per_V": 0.22, "kinetic_energy": "88% on O"}]}, "r_pm_per_V": {"r63": -0.54, "r41": -0.3, "r52": -0.15}, "electrons_parts_pm_per_V": {"r63": 0.31, "r41": 0.36, "r52": 0.3}, "ions_parts_pm_per_V": {"r63": -0.86, "r41": -0.65, "r52": -0.45}, "refractive_indices_for_light_polarised": {"along a": 1.865, "along b": 1.711, "along c": 1.749}}, "structure": {"cell": {"a": 5.437, "b": 8.322, "c": 11.09}, "sites": [["K", "4a", 0.0286, 0.1911, 0.1388], ["V", "4a", 0.034, 0.6545, 0.9382], ["S", "4a", 0.0343, 0.0509, 0.7892], ["O", "4a", 0.0103, 0.9897, 0.4935], ["O", "4a", 0.0124, 0.1484, 0.8964], ["O", "4a", 0.1138, 0.8869, 0.8105], ["O", "4a", 0.1639, 0.2895, 0.49], ["O", "4a", 0.2, 0.5576, 0.7852], ["O", "4a", 0.2111, 0.1268, 0.6984]], "relaxed_in": "r²SCAN", "starting_structure": "a calculated one from the Materials Project"}, "ground_state": {"method": "r²SCAN", "program": "dft", "energy_above_hull_meV_per_atom": 0, "magnetic_order": "none"}, "notes_on_the_results": {"notes": ["The electrons' response keeps r²SCAN's own gap, which is about 2.0 eV on its k-mesh, though a mesh can miss the band edges. The cell is clamped, as above its acoustic resonances, so the part that a piezoelectric strain adds is left out.", "The product n³r is largest for about the same light and field as r.", "The ratio of n³r to the clamped permittivity along the field is largest for about the same light and field as r."]}, "run_times": {"this_property": ["r²SCAN DFPT Raman tensors and χ⁽²⁾ with their ground state (36 atoms, 30 k-points, 72-point k-mesh for the density and further k-points of its own for the field's response): 16 min on 16 vCPUs (Intel Xeon).", "r²SCAN DFPT Γ-point phonons, permittivity and Born charges with their ground state (36 atoms, 36 k-points, further k-points of its own for the field's response): 10 min on 16 vCPUs (Intel Xeon).", "Together these used 7.1 vCPU-hours."]}}